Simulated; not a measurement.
{"formula": "YNiSi", "space_group": "Pnma", "property": "surface energy and work function", "of": {"face": "(0 0 1)", "termination": "Y, with NiSi at 0.84 Å beneath it as cut"}, "method": {"name": "r²SCAN on a slab", "program": "dft", "known_error": "In our r²SCAN tests, work functions were 0.2 eV too low on average and up to 0.7 (37 faces of 16 crystals), and five elements' mean surface energies within 21% of measurement; compounds' are untested."}, "notes": ["The slab has no spin, so any moment that Ni would take up at the face is left out.", "The surface stress is rough: in our test on one face of a metal, it went from 0.8 to 1.9 N/m with the mesh and the thickness.", "The cut breaks 21.1 Y–Ni (2.86 to 3.02 Å), 21.1 Y–Si (2.90 to 3.03 Å), 7.0 Ni–Si (2.51 Å) and 7.0 Y–Y (3.51 Å) bonds per nm², for the two new faces together.", "The slab is bare and stoichiometric. A learned potential (PET-OMat) chose its cut and starting positions, from which r²SCAN relaxed it. A reconstruction may have been missed, and no other thickness was tried.", "The remaining notes are on the crystal's structure and ground state.", "A real form can lie above another if it is made at high pressure or temperature. DFT can also misrank two forms, as r²SCAN puts rutile above anatase, and hcp Co above bcc."], "values": {"surface_energy_J_per_m2": 1.83, "work_function_eV": 2.79, "tensile_surface_stress_averaged_over_directions_N_per_m": 3.2, "outer_atoms_move_out_from_slab_middle_A": {"Y": 0.04}}, "structure": {"cell": {"a": 6.876, "b": 4.141, "c": 7.149}, "sites": [["Y", "4c", 0.0088, 0.25, 0.2021], ["Ni", "4c", 0.3147, 0.25, 0.9191], ["Si", "4c", 0.1918, 0.25, 0.5881]], "relaxed_in": "r²SCAN", "starting_structure": "a calculated one from the Materials Project", "slab": {"atoms": 24, "thickness_A": 14.3, "surface_cell": {"a": 4.14, "b": 6.88, "gamma": 90.0}}}, "ground_state": {"method": "r²SCAN", "program": "dft", "energy_above_hull_meV_per_atom": 9, "magnetic_order": "none"}, "notes_on_the_results": {"notes": ["Relaxing forms new Ni–Ni bonds of 2.67 Å.", "The remaining notes are on the crystal's structure and ground state.", "The crystal lies 9 meV per atom above another structure of this formula, one built by analogy with a form of CeNiSi, in space group I4_1md."]}, "run_times": {"this_property": ["The learned potential PET-OMat, first guess at the structure, which DFT may not use (12 atoms): 13 s on 4 vCPUs (AMD EPYC).", "The learned potential PET-OMat, screening and relaxations of candidate slabs, 3 runs (at most 112 atoms): from 47 s (1 face) to 4.1 min (14 faces) on 16 vCPUs (AMD EPYC), summing to 5.7 min.", "r²SCAN relaxation in a fixed cell, 3 runs (cell with vacuum): from 31 s (24 atoms, 54 k-points, 5 steps) to 74 s (24 atoms, 54 k-points, 8 steps) on 16 vCPUs (AMD EPYC), summing to 2.5 min.", "r²SCAN single point, 6 runs: from 16 s (12 atoms, 1,120 k-points) to 67 s (24 atoms, 112 k-points, cell with vacuum) on 16 vCPUs (AMD EPYC), summing to 3.2 min.", "Together these used 3.1 vCPU-hours.", "These runs were for 3 cuts of its faces together."]}}